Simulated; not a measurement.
{"series": "Knocking atoms off bare TiN(100), then modified (added F: 16 in the cell, or 22.4 per nm²), along the normal", "what_changes": "the kicked atoms", "about": "These values are gathered from the members' own records, and the series may have further members that aren't given here. A pair of members is compared in the methods that have both. The methods disagree on it if two put it in opposite orders, each by more than any stated margin, and it's otherwise too close to tell if one is within that margin. Signs are counted likewise. A percentage is null where the mean size is within the margin. Agreement between methods doesn't show that they're right.", "quantities": [{"quantity": "the least kick that takes it off, in eV", "methods_and_checks": ["Molecular dynamics in r²SCAN in VASP, on few k-points, with each threshold found to within 3%. Where surfaces are compared, each has one site, chosen for its few bonds to the host, and beside a foreign atom if any is. It needn't be the easiest site. A group's atoms all get the same velocity, and the threshold for a recoil of just one of them could be quite different. A sample was searched again in other functionals. Three thresholds in r²SCAN were checked against electron-beam damage. A threshold's largest part is the energy to free an atom, which was checked by 24 elements' cohesive energies, without zero-point or spin–orbit terms. In r²SCAN those are a mean of 0.36 eV (6%) off, and the differences between elements 0.51 eV (25%), of which 94% have the right sign. The three thresholds meet the marks that were set beforehand, and those differences miss theirs, of 20%. Neither check has a surface of this sort, so it's unchecked."], "members": [{"member": "F from atom 43, with 1 bond to Ti", "note": "The modifier has parted the slab's top layers from the rest.", "r²SCAN": 5.77}, {"member": "TiF from atom 36, with 5 bonds to N", "note": "The modifier has parted the slab's top layers from the rest. Its own record lists doubts.", "r²SCAN": 11.4}]}, {"quantity": "the frozen removal energy, in eV", "methods_and_checks": ["In VASP, on few k-points. The energy to take the kicked atoms far away with every atom frozen, theirs and the slab's, as single points on the r²SCAN structure. The slab and the free atoms are each neutral, and each the lowest that a few starting spins led to. The other methods start from r²SCAN's electronic states, and only rVV10 has long-range dispersion. Nothing relaxes, so it's more than a desorption energy. It can't be measured."], "members": [{"member": "F from atom 43, with 1 bond to Ti", "r²SCAN": 5.32, "r²SCAN+rVV10": 5.42, "PBEsol": 5.49, "RPBE": 4.88}, {"member": "TiF from atom 36, with 5 bonds to N", "note": "Its own record lists doubts.", "r²SCAN": 9.87, "r²SCAN+rVV10": 10.25, "PBEsol": 10.59, "RPBE": 8.76}], "agreement": {"margin": 0.1, "all methods": {"on_each_member's_sign": {"agree": 2, "disagree": 0}, "on_each_pair's_order": {"agree": 1, "disagree": 0}}, "r²SCAN+rVV10 against r²SCAN": {"on_each_member's_sign": {"agree": 2, "disagree": 0}, "on_each_pair's_order": {"agree": 1, "disagree": 0}, "mean_difference": 0.24, "mean_absolute_difference_as_percent_of_the_mean_size": 3.2, "mean_absolute_difference_in_changes_between_members_as_percent_of_their_mean_size": 6.2}, "PBEsol against r²SCAN": {"on_each_member's_sign": {"agree": 2, "disagree": 0}, "on_each_pair's_order": {"agree": 1, "disagree": 0}, "mean_difference": 0.445, "mean_absolute_difference_as_percent_of_the_mean_size": 5.9, "mean_absolute_difference_in_changes_between_members_as_percent_of_their_mean_size": 12.1}, "RPBE against r²SCAN": {"on_each_member's_sign": {"agree": 2, "disagree": 0}, "on_each_pair's_order": {"agree": 1, "disagree": 0}, "mean_difference": -0.775, "mean_absolute_difference_as_percent_of_the_mean_size": 10.2, "mean_absolute_difference_in_changes_between_members_as_percent_of_their_mean_size": 14.7}}}]}